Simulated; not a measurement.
{"formula": "Hg(ClO3)(OH)", "space_group": "Pbcm", "property": "band gap under pressure", "method": {"name": "r²SCAN+rVV10, from cells of slightly less and more volume with the shape and atoms relaxed, at 0 K", "program": "dft", "known_error": "In our tests of r²SCAN on nine mostly stiff crystals without moments, the gap's dE/d ln V was on average 1.0 eV from the measured one and its dE/dP 7 meV per GPa, though a soft crystal's error per GPa can be many times that."}, "notes": ["Its molecules, chains or layers are only weakly bound to one another, so the modulus, and any slope per GPa, is rough.", "The slopes leave out spin–orbit coupling, which can change them.", "The remaining notes are on the crystal's structure and ground state.", "The gap in r²SCAN+rVV10 is typically 20 to 30% too narrow, by our tests."], "structure": {"cell": {"a": 4.641, "b": 11.287, "c": 7.166}, "sites": [["Hg", "4c", 0.0648, 0.25, 0], ["H", "4d", 0.0403, 0.5884, 0.25], ["Cl", "4d", 0.4965, 0.4412, 0.25], ["O", "4d", 0.0801, 0.1605, 0.25], ["O", "4d", 0.1701, 0.4468, 0.25], ["O", "8e", 0.4278, 0.6299, 0.5817]], "relaxed_in": "r²SCAN+rVV10", "starting_structure": "a measured one from the Crystallography Open Database"}, "values": {"gap_slope_with_pressure_meV_per_GPa": 107, "gap_slope_with_log_volume_eV": -3.98, "least_direct_gap_slope_with_log_volume_eV": -4.29, "hydrostatic_bulk_modulus_GPa": 37.2}, "ground_state": {"method": "r²SCAN+rVV10", "program": "dft", "energy_above_hull_meV_per_atom": 131, "band_gap_eV": 3.22, "band_gap_with_spin_orbit_eV": 3.2, "magnetic_order": "none"}, "notes_on_the_results": {"notes": ["With 2% less and more volume (steps of 0.02 in ln V), and the shape and atoms relaxed, the pressure changes by +0.80 and −0.69 GPa, which is a bulk modulus of 37.2 GPa. Each 1% of volume changes a by 0.13%, b by 0.53% and c by 0.34%.", "The r²SCAN+rVV10 gap changes by +79 meV when squeezed and by −80 meV when stretched, so dE/d ln V is −3.98 eV and dE/dP is 107.2 meV per GPa.", "The least direct gap changes by +86 meV when squeezed and by −85 meV when stretched, so its dE/d ln V is −4.29 eV and its dE/dP is 115.4 meV per GPa."]}, "run_times": {"this_property": ["r²SCAN+rVV10 relaxation in a fixed cell, 6 runs (28 atoms, 96 k-points): from 11 s (1 step) to 76 s (6 steps) on 16 vCPUs, summing to 3.3 min.", "r²SCAN+rVV10 single point with band energies, 3 runs (28 atoms, 30 k-points, bands at 30 k-points): 8 to 11 s each on 16 vCPUs (AMD EPYC), summing to 29 s.", "Together these used 61 vCPU-minutes."]}}